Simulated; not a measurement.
{"material": "amorphous Al₉₂Zr₈ oxide", "nominal_atomic_percent": {"Al": 36.22, "O": 60.63, "Zr": 3.15}, "how_its_cells_were_made": "The learned potential PET-MAD-S 1.6 cooled 6 melts of about 100 atoms (starting temperature 3000 to 3300 K) at 67 to 72 K/ps, with its pressure corrected to DFT's, to 45% of their starting temperature, and then to 300 K in a few ps. VASP, in r²SCAN+rVV10 without spin, then relaxed each glass's atoms and volume at 0 K. Springs kept the hot anions from pairing. So fast a quench leaves more disorder than a real glass has, and the composition may really crystallise or unmix.", "cell": "Number 2 of 6. One cell's values scatter about the glass's.", "atoms_in_the_cell": {"Al": 36, "O": 60, "Zr": 3}, "structure": {"method": "A learned potential's quench, last relaxed in r²SCAN+rVV10 by our DFT code.", "cubic_cell_side_angstrom": 10.247, "positions_angstrom": {"Al": [[2.42, 7.95, 1.8], [5.68, 2.22, 7.29], [9.27, 3.9, 7.4], [0.63, 8.03, 9.69], [1.66, 5.34, 0.74], [2.25, 3.98, 6.51], [1.55, 2.54, 0.94], [1.5, 1.83, 8.62], [4.06, 4.58, 1.72], [10.15, 6.32, 7.77], [3.23, 9.86, 9.85], [9.19, 8.92, 3.92], [2.24, 2.57, 3.73], [9.77, 3.76, 4.44], [3.88, 0.11, 2.66], [7.55, 5.72, 2.57], [6.73, 3.95, 9.31], [6.53, 9.1, 3.86], [7.14, 9.74, 6.42], [9.84, 6.48, 4.82], [6.86, 4.27, 5.1], [9.31, 4.98, 0.14], [9.52, 0.32, 0.31], [2.11, 8.6, 4.9], [5.17, 1.52, 4.79], [4.2, 5.11, 8.75], [8.41, 1.45, 7.97], [2.4, 5.53, 3.83], [8.18, 7.95, 1.14], [2.95, 0.37, 6.71], [5.01, 7.3, 2.79], [9.79, 1.57, 2.88], [7.35, 7.04, 5.75], [6.57, 10.2, 9.5], [4.49, 2.19, 0.07], [0.04, 0.86, 5.61]], "O": [[6.38, 6.77, 1.74], [3.62, 0.72, 0.99], [7.1, 8.53, 10.1], [5.2, 3.45, 1.14], [0.69, 4.8, 7.05], [8.97, 5.18, 8.64], [5.09, 3.15, 8.75], [2.46, 0.25, 8.43], [2.68, 3.97, 4.76], [7.85, 3.91, 0.43], [8.78, 0.54, 6.5], [8.68, 1.08, 1.62], [6.01, 2.86, 5.65], [6.19, 0.08, 5.07], [0.49, 3.99, 0.66], [4.12, 5.71, 3.05], [5.74, 7.54, 4.42], [2.12, 2.31, 7.04], [1.22, 1.69, 2.46], [6.77, 4.32, 3.29], [5.92, 1.62, 3.15], [9.98, 2.35, 7.99], [9.65, 0.3, 4.04], [0.37, 8.0, 4.36], [2.73, 2.63, 9.82], [0.69, 1.25, 10.18], [2.71, 6.86, 5.0], [4.16, 6.99, 8.39], [0.52, 5.17, 4.16], [4.88, 9.42, 9.42], [7.97, 8.68, 5.15], [1.49, 10.15, 5.73], [8.37, 0.37, 9.31], [9.06, 6.6, 6.38], [7.53, 3.05, 7.96], [8.59, 3.95, 5.71], [8.25, 6.35, 4.06], [3.57, 4.95, 7.14], [0.61, 6.28, 9.92], [6.4, 8.13, 6.95], [1.76, 6.38, 2.19], [2.58, 3.69, 2.19], [8.94, 3.09, 3.07], [7.96, 8.79, 2.68], [0.58, 2.4, 4.81], [6.58, 0.67, 7.75], [2.61, 9.07, 3.14], [2.04, 8.71, 0.25], [4.39, 1.31, 6.46], [0.43, 7.96, 8.01], [6.15, 1.4, 0.2], [6.26, 5.64, 6.03], [3.54, 1.35, 3.91], [3.34, 5.19, 0.13], [9.7, 8.79, 0.57], [3.54, 8.92, 6.11], [8.76, 6.24, 1.33], [5.9, 5.49, 9.32], [4.05, 7.6, 1.25], [5.22, 9.22, 2.7]], "Zr": [[5.38, 7.44, 9.97], [7.06, 2.52, 1.93], [4.48, 7.11, 6.35]]}}, "density": {"method": "The volume that VASP's r²SCAN+rVV10 gave after the learned potential's quench.", "known_error": "It was 4% from the measured density (root mean square) in 45 oxide glasses and dense films.", "g_per_cm3": 3.4}, "thermal_conductivity": {"method": "Calculated by the harmonic theory of Allen and Feldman, in r²SCAN+rVV10 without spin, by our plane-wave PAW DFT code. That relaxed the cell's atoms again at its volume, to 0.003 eV/Å, and found its force constants by perturbation theory, at 500 eV and Γ. They were interpolated to 4×4×4 wavevectors, with the long-ranged forces of the Born charges. A mode's diffusivity sums its couplings to the others by the heat flux, and we gave that sum's delta function a Gaussian's standard deviation of 1.5 meV, which is four spacings of the lower half of the modes. The modes have Bose–Einstein statistics, and the structure is frozen at every temperature. Anharmonicity, the long free paths of sound waves, any electrons' heat and a film's interfaces are left out.", "known_error": "It usually reads low, and it failed its check on films. For about 55 bulk oxide glasses at room temperature, it gave a median 0.8 of the measured value, and 0.65 to 1.1 for eight in ten. About a quarter of those were measured as diffusivities, which we multiplied by our own heat capacities. For 19 oxide and nitride films the median was 0.8 too, but that range was 0.5 to 1.6, and it predicted the changes between one laboratory's films no better than assuming none. In–Zn and In–Ga–Zn oxides read 0.45 to 0.75, and no oxide of Hf or Zr could be checked. Other temperatures are nearly unchecked, and the cold values can be much lower still, as Si₃N₄'s was at 100 K.", "at_300_k_w_per_m_k": 1.44, "along_x_y_and_z_at_300_k_w_per_m_k": [1.38, 1.51, 1.43], "by_temperature_w_per_m_k": {"100 K": 0.544, "150 K": 0.866, "200 K": 1.12, "250 K": 1.3, "300 K": 1.44, "400 K": 1.62, "500 K": 1.72, "600 K": 1.78}}, "dielectric_response": {"method": "Perturbation theory in r²SCAN+rVV10 by our DFT code, on a shifted 2×2×2 mesh, with the ions' part from the harmonic modes at Γ. One soft mode can dominate that part in a cell.", "known_error": "These weren't themselves checked against measurements. In 356 oxide cells both constants were a median 2% above those of a method in VASP, whose static constant erred by about 25% against measured oxides. That one was 1.6 to 1.8 times too high for five of nine films with much La or Zr, and only 0.4 to 0.6 of the four highest measured constants, those of Nb₂O₅, SrTa₂O₆, LaLuO₃ and a bismuth borate.", "electronic_dielectric_constant": 2.98, "static_dielectric_constant": 11.0, "mean_born_charges_e": {"Al": 2.79, "O": -1.9, "Zr": 4.6}}, "run_times": ["r²SCAN+rVV10 relaxation, perturbation theory with a field and Allen–Feldman sums in our DFT code (99 atoms): 318 s on 16 vCPUs (AMD EPYC)."]}